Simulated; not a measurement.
{"step": "cyclo[C(CH2CH3)(Si)CHCHCHCH]* → (EtCp)* + Si*", "abbreviations": {"EtCp": "ethylcyclopentadienyl, C7H9"}, "face": "NiSi₂(111)", "about": "Part of a network of reactions for the thermal atomic layer deposition of NiSi2 on itself. The slab was cut from the crystal at rev-vdW-DF2's lattice (a = 5.437 Å), and is 10.9 Å thick, with its lowest 50% of atoms held and Si outermost. In rev-vdW-DF2 it had the lowest surface energy of 18 endings of 9 low-index faces that aren't polar, each in its smallest cell, at chemical potentials midway between those of the film's equilibria with its two neighbouring solids. In rev-vdW-DF2's tests of this slab with Cl, CO and an adatom, a finer k-mesh than the energies' moved an energy of adsorption by up to 0.02 eV (2.5%), a wider cell (where the site was the same) by 0.009 eV (1.1%), and more held layers by 0.01 eV (1.2%), where the percentages are of those energies' mean size.", "method": "Plane-wave PAW DFT in our DFT code. rev-vdW-DF2 made the structures and vibrations, from starts that learned potentials proposed, and r²SCAN+rVV10, optB88-vdW and RPBE are single points on those structures. optB88-vdW is close kin to rev-vdW-DF2, so their agreement shows little, and RPBE has no dispersion, so it binds large fragments too weakly. A star marks what is adsorbed. Each fragment is alone in its cell on a clean face, where a film that grows is crowded and rough. Energies are electronic, with no zero-point energy unless they say so. The slab is Ni36Si72, with its lowest 54 atoms held, in a cell of 1.15 nm² by 30 Å, with a dipole correction. Its k-mesh is 2×2 shifted for structures and 3×3 shifted for energies, which are extrapolated from a Gaussian smearing of 0.2 eV. Each energy had a search for lower electronic states. rev-vdW-DF2's also tested for a magnet, and the other methods have spin only where it found one. Wavenumbers are with the slab held still, so by the reduced mass the stretch of a bond to one of its atoms is too low, by up to about half where that atom is much the lighter. Reactants and products are each at their lowest found, and apart, from runs that aren't among those timed here. Atoms count as bonded within 1.22 times the sum of their covalent radii plus 0.1 Å, and hollows of different stacking aren't told apart.", "search": "The learned potential PET-MAD began 18 scans and 40 guesses with the bonds half made, and refined the lowest, which it also tried at 24 other places. Another learned potential climbed from 32 copies of the lowest tops. DFT tried 3 of the lowest paths, and a lower one may exist. Moves between sites and conformers are taken to be faster than the step. One calculator jumped between all these structures, which is the likely cause of any warning on its trajectory's energy.", "known_errors": ["Against 15 barriers of small molecules on Ru, Rh, Ir and NiAl, derived from measurements (three are those of functionals that match molecular beams, one of them RPBE), the mean absolute error was 0.41 eV (46% of the mean size) in rev-vdW-DF2, 0.50 (55%) in r²SCAN+rVV10, 0.35 (39%) in optB88-vdW and 0.16 (18%) in RPBE. On average rev-vdW-DF2 put the 7 from the gas 0.56 eV (77%) too low, the 5 splittings on the surface 0.29 eV (31%) too low and the 3 recombinations 0.28 eV (22%) too high. In rev-vdW-DF2, 29 differences between them of over 0.2 eV (0.87 on average) were 58% off, and 86% had the right sign. So rev-vdW-DF2 missed our pass mark (0.2 eV and 25%, with differences under 50% off and 85% right in sign). RPBE met it. Trends between faces are barely tested. No measured case had a halogen, a precursor or a large ligand, or was on Mo or a silicide.", "A random 162 steps were searched again on PET-MAD alone, about three times as hard and from another seed. In rev-vdW-DF2 its top was over 0.1 eV lower (about 14% of a typical barrier) in 24, and that much higher in 11. Only 10 of the lower ones were converged saddles that lead to the products, and those were at most 0.5 eV lower.", "As a test of the program alone, VASP made r²SCAN+rVV10 single points on the same structures for 1099 steps of smaller fragments without spin. Its barriers differed from our DFT code's by a mean 0.004 eV (0.6% of their mean size), and by at most 0.03."], "outcome": "The top is a saddle that was converged on DFT's forces, with a negative curvature along its mode. DFT relaxations from its two sides gave the structures before and after it. Those could stop at 0.05 eV/Å, so either may be a shelf and no true minimum.", "top_above_the_reactants_eV": {"rev-vdW-DF2": 0.85, "r²SCAN+rVV10": 1.02, "optB88-vdW": 0.86, "RPBE": 0.72, "range": "0.30 eV, 35% of their mean size (0.17 eV without RPBE)"}, "reaction_energy_eV": {"rev-vdW-DF2": -0.29, "r²SCAN+rVV10": -0.18, "optB88-vdW": -0.36, "RPBE": -0.55, "range": "0.37 eV, 107% of their mean size (0.18 eV without RPBE)", "signs": "agree"}, "rates": {"about": "By transition-state theory, at kT/h over the highest in free energy of the top and the two sides, with no tunnelling, diffusion or count of equivalent paths. Where two fragments meet, a constant is per site, and is to be multiplied by both coverages. The adsorbate's atoms vibrate harmonically on a rigid slab, with imaginary modes and those under 50 cm⁻¹ raised to that, which understates the entropy of what is loosely bound.", "°C": [200, 300, 400], "forward": {"rev-vdW-DF2_zero_point_change_to_the_top_eV": -0.05, "rev-vdW-DF2_prefactor_over_the_top_at_300_°C_per_s": "4.5e+13", "log10_rate_constant_per_s": {"rev-vdW-DF2": [5.0, 6.6, 7.7], "r²SCAN+rVV10": [3.2, 5.1, 6.4], "optB88-vdW": [5.0, 6.5, 7.7], "RPBE": [6.5, 7.8, 8.7], "range": [3.3, 2.7, 2.3], "range_without_RPBE": [1.8, 1.5, 1.3]}}, "backward": {"rev-vdW-DF2_zero_point_change_to_the_top_eV": -0.04, "rev-vdW-DF2_prefactor_over_the_top_at_300_°C_per_s": "1.6e+12", "log10_rate_constant_per_s": {"rev-vdW-DF2": [0.5, 2.6, 4.0], "r²SCAN+rVV10": [-0.2, 2.0, 3.5], "optB88-vdW": [-0.3, 1.9, 3.4], "RPBE": [-0.9, 1.4, 3.0], "range": [1.4, 1.2, 1.0], "range_without_RPBE": [0.8, 0.7, 0.6]}}}, "in_rev-vdW-DF2": {"apart": {"cyclo[C(CH2CH3)(Si)CHCHCHCH]*": "Si to 1 Ni and 2 Si; C to 1 Si (×2)", "(EtCp)*": "C to 1 Si", "Si*": "Si to 1 Ni and 3 Si"}, "along_the_path": {"before": {"eV_against_the_top_on_the_structures_mesh": -0.84, "parting_C8–Si9_Å": 1.98, "bonded": "Si to 1 Ni and 2 Si; C to 1 Si (×2)"}, "top": {"eV_against_the_top_on_the_structures_mesh": 0.0, "parting_C8–Si9_Å": 2.19, "bonded": "Si to 1 Ni and 3 Si; C to 1 Si"}, "after": {"eV_against_the_top_on_the_structures_mesh": -0.93, "parting_C8–Si9_Å": 3.85, "bonded": "Si to 1 Ni and 3 Si; C to 1 Si"}}, "at_the_top": {"bonds_to_the_slab_Å": {"Si9–Ni(s)": [2.36], "Si9–Si(s)": [2.42, 2.6, 2.76], "C12–Si(s)": [2.03]}, "own_bonds_Å": {"C1–C5": 1.53, "C5–C8": 1.53, "C8–Si9": 2.19, "C8–C10": 1.44, "C10–C12": 1.48, "C12–C14": 1.49, "C8–C16": 1.49, "C14–C16": 1.35}, "bader_charge_e": -0.27, "bader_charges_e": {"C1": 0.02, "C5": 0.06, "C8": -0.23, "Si9": 0.38, "C10": -0.1, "C12": -0.48, "C14": -0.04, "C16": -0.05}, "work_function_eV": {"clean": 4.74, "with_it": 4.12}, "d_band_centre_of_the_bonded_atoms_when_clean_eV": -2.67, "largest_move_of_a_slab_atom_Å": 0.19, "wavenumbers_cm-1": "133i 51 93 98 127 138 157 168 218 239 260 292 340 398 530 599 623 692 735 765 782 845 893 896 950 965 987 1036 1047 1070 1123 1178 1205 1246 1273 1316 1351 1363 1424 1439 1445 1528 2903 2917 2925 2950 2991 3013 3090 3111 3118", "structure_Å": "C1 0.00 0.00 3.76; H2 -0.39 0.54 4.64; H3 0.15 0.73 2.95; H4 -0.78 -0.70 3.43; C5 1.30 -0.71 4.10; H6 2.05 0.02 4.45; H7 1.13 -1.41 4.95; C8 1.92 -1.54 2.97; Si9 2.42 -0.03 1.46; C10 1.13 -2.52 2.28; H11 0.04 -2.54 2.33; C12 1.92 -3.75 2.05; H13 1.39 -4.66 2.39; C14 3.22 -3.47 2.72; H15 4.06 -4.17 2.73; C16 3.23 -2.20 3.21; H17 4.08 -1.71 3.69; Ni(s) 2.16 -0.04 -0.89; Si(s) 0.31 -1.11 0.05; Si(s) 4.14 -1.05 0.10; Si(s) 2.22 2.20 0.14; Si(s) 2.19 -4.28 0.10"}}, "run_times": ["a search for a fragment's poses with the learned potential PET-MAD (125 atoms): 1,153 s on 16 vCPUs (AMD EPYC).", "a search for a step's saddles with the learned potential PET-MAD (125 atoms): 2,652 s on 16 vCPUs (AMD EPYC).", "rev-vdW-DF2 search for a saddle and its ends in our DFT code, with the learned potential PET-MAD choosing the steps, 2 runs (125 atoms): 980 to 1,135 s each on 16 vCPUs (AMD EPYC, Intel Xeon).", "rev-vdW-DF2 relaxation of a slab in our DFT code (108 atoms): 33 s on 16 vCPUs (AMD EPYC).", "rev-vdW-DF2 single point on a slab in our DFT code, with a search for lower electronic states, 3 runs (108 to 125 atoms): 26 to 335 s each on 16 vCPUs (AMD EPYC).", "r²SCAN+rVV10 single point on a slab in our DFT code, with a search for lower electronic states, 2 runs (108 to 125 atoms): 154 to 317 s each on 16 vCPUs (AMD EPYC).", "optB88-vdW single point on a slab in our DFT code, with a search for lower electronic states, 2 runs (108 to 125 atoms): 47 to 144 s each on 16 vCPUs (AMD EPYC, Intel Xeon).", "RPBE single point on a slab in our DFT code, with a search for lower electronic states, 2 runs (108 to 125 atoms): 34 to 76 s each on 16 vCPUs (AMD EPYC).", "searches for saddles and their ends with a learned potential, and not DFT (125 atoms): 45 s on one shared H100.", "rev-vdW-DF2 force constants of an adsorbate by finite differences in our DFT code, 3 runs (125 atoms): 610 to 1,033 s each on 16 vCPUs (AMD EPYC, Intel Xeon)."]}